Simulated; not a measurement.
{"formula": "KLi2CuI4", "space_group": "I-42m", "property": "band gap", "method": {"name": "HSE06, without phonons or spin–orbit coupling, but for the values that name the coupling", "program": "dft"}, "notes": ["The change that spin–orbit coupling makes to the gap is from HSE06 made self-consistent with it.", "The remaining notes are on the crystal's structure and ground state.", "r²SCAN binds monovalent Cu in halides too weakly against divalent Cu and the metal, by 0.3 to 0.5 eV for each Cu atom in our tests against measurement. So it makes the real CuCl, CuBr and CuI unstable, and halides with less Cu too stable."], "values": {"band_gap_eV": 4.08, "gap_type": "direct", "valence_top_at": "Γ", "conduction_bottom_at": "Γ", "least_direct_gap_eV": 4.08, "band_gap_with_spin_orbit_eV": 3.86, "least_direct_gap_with_spin_orbit_eV": 3.86}, "structure": {"cell": {"a": 7.547, "c": 9.005}, "sites": [["K", "2a", 0, 0, 0], ["Li", "4d", 0, 0.5, 0.25], ["Cu", "2b", 0, 0, 0.5], ["I", "8i", 0.2038, 0.2038, 0.342]], "relaxed_in": "r²SCAN+rVV10", "starting_structure": "a calculated one from the Alexandria database"}, "ground_state": {"method": "r²SCAN+rVV10", "program": "dft", "energy_above_hull_meV_per_atom": 52, "band_gap_eV": 3.09, "band_gap_with_spin_orbit_eV": 3.05, "magnetic_order": "none"}, "notes_on_the_results": {"on_the_method": {"known_error": "In our tests on ten ionic halides to which it gave 4 to 6 eV, HSE06 was 1.1 to 2.6 eV narrower than the measured band gap."}}, "run_times": {"this_property": ["HSE06 single point with band energies (8 atoms, 3×3×3 k-mesh, bands at 5 k-points): 20 s on 16 vCPUs (Intel Xeon).", "HSE06 single point (8 atoms, 16 k-points): 7 s on 16 vCPUs (Intel Xeon).", "HSE06+SOC single point (8 atoms, 16 k-points): 44 s on 16 vCPUs (Intel Xeon).", "Together these used 19 vCPU-minutes."]}}